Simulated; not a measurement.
{"formula": "LiSrBO3", "space_group": "P2_1/c", "property": "infrared spectrum", "method": {"name": "r²SCAN, from the harmonic vibrations at Γ and the Born charges", "program": "dft", "known_error": "In our tests of r²SCAN on 200 measured infrared and Raman lines of 41 crystals, half of the frequencies were within 1.6% and nine in ten within 7%, soft ones worst, but no intensity was compared with a measurement."}, "notes": ["By symmetry, the optical modes are 18Ag + 18Bg, seen in Raman spectra alone; and 17Au + 16Bu, seen in infrared spectra alone.", "Only a few kinds of bond are examined in naming a mode's motion, so it may also stretch others.", "The lines are at their harmonic, transverse frequencies. Stability away from Γ wasn't calculated. Intensities are areas, averaged over directions and for a mole of the formula as it's written. A relative one has the largest as 100, and is null where symmetry forbids the line. Brackets give the direction of the field that is absorbed. Only the main shares of the kinetic energy are given.", "The remaining notes are on the crystal's structure and ground state.", "The gap in r²SCAN is typically 20 to 30% too narrow, by our tests."], "structure": {"cell": {"a": 6.478, "b": 6.699, "c": 7.682, "beta": 122.64}, "sites": [["Li", "4e", 0.0915, 0.0918, 0.1937], ["Sr", "4e", 0.3347, 0.6238, 0.135], ["B", "4e", 0.2359, 0.135, 0.9256], ["O", "4e", 0.0582, 0.1123, 0.7168], ["O", "4e", 0.2574, 0.5098, 0.5621], ["O", "4e", 0.3851, 0.1997, 0.4924]], "relaxed_in": "r²SCAN", "starting_structure": "a measured one from the Crystallography Open Database"}, "values": {"infrared_active_lines": 33, "strongest_line_cm-1": 1228, "its_intensity_km_per_mol": 1176, "total_intensity_km_per_mol": 3804, "highest_polar_longitudinal_frequency_cm-1": 1366, "lines": [{"frequency_cm-1": 91, "symmetry": "Au (∥ b)", "relative_intensity": 0, "raman_active": false, "kinetic_energy": "Sr 76%, O 22%"}, {"frequency_cm-1": 96, "symmetry": "Ag", "relative_intensity": null, "raman_active": true, "kinetic_energy": "Sr 75%, O 19%"}, {"frequency_cm-1": 105, "symmetry": "Bg", "relative_intensity": null, "raman_active": true, "kinetic_energy": "Sr 63%, O 27%"}, {"frequency_cm-1": 120, "symmetry": "Ag", "relative_intensity": null, "raman_active": true, "kinetic_energy": "Sr 96%"}, {"frequency_cm-1": 136, "symmetry": "Au (∥ b)", "relative_intensity": 0, "raman_active": false, "kinetic_energy": "Sr 82%"}, {"frequency_cm-1": 140, "symmetry": "Bg", "relative_intensity": null, "raman_active": true, "kinetic_energy": "Sr 96%"}, {"frequency_cm-1": 144, "symmetry": "Ag", "relative_intensity": null, "raman_active": true, "kinetic_energy": "Sr 90%"}, {"frequency_cm-1": 148, "symmetry": "Bu (⊥ b)", "relative_intensity": 4, "raman_active": false, "kinetic_energy": "Sr 69%, O 25%"}, {"frequency_cm-1": 158, "symmetry": "Bg", "relative_intensity": null, "raman_active": true, "kinetic_energy": "Sr 92%"}, {"frequency_cm-1": 161, "symmetry": "Bu (⊥ b)", "relative_intensity": 8, "raman_active": false, "kinetic_energy": "Sr 53%, O 37%"}, {"frequency_cm-1": 172, "symmetry": "Au (∥ b)", "relative_intensity": 3, "raman_active": false, "kinetic_energy": "O 63%, Sr 28%"}, {"frequency_cm-1": 173, "symmetry": "Ag", "relative_intensity": null, "raman_active": true, "kinetic_energy": "O 63%, Sr 19%"}, {"frequency_cm-1": 183, "symmetry": "Bg", "relative_intensity": null, "raman_active": true, "kinetic_energy": "O 71%, Sr 22%"}, {"frequency_cm-1": 185, "symmetry": "Au (∥ b)", "relative_intensity": 2, "raman_active": false, "kinetic_energy": "O 61%, Sr 19%"}, {"frequency_cm-1": 195, "symmetry": "Bu (⊥ b)", "relative_intensity": 17, "raman_active": false, "kinetic_energy": "O 62%, Sr 29%"}, {"frequency_cm-1": 202, "symmetry": "Bg", "relative_intensity": null, "raman_active": true, "kinetic_energy": "O 92%", "motion": "turns BO₃ groups"}, {"frequency_cm-1": 204, "symmetry": "Ag", "relative_intensity": null, "raman_active": true, "kinetic_energy": "O 84%", "motion": "shifts BO₃ groups"}, {"frequency_cm-1": 205, "symmetry": "Au (∥ b)", "relative_intensity": 2, "raman_active": false, "kinetic_energy": "O 76%"}, {"frequency_cm-1": 209, "symmetry": "Ag", "relative_intensity": null, "raman_active": true, "kinetic_energy": "O 84%"}, {"frequency_cm-1": 215, "symmetry": "Bu (⊥ b)", "relative_intensity": 2, "raman_active": false, "kinetic_energy": "O 84%", "motion": "turns BO₃ groups"}, {"frequency_cm-1": 224, "symmetry": "Au (∥ b)", "relative_intensity": 6, "raman_active": false, "kinetic_energy": "O 81%"}, {"frequency_cm-1": 234, "symmetry": "Bg", "relative_intensity": null, "raman_active": true, "kinetic_energy": "O 89%", "motion": "turns BO₃ groups"}, {"frequency_cm-1": 241, "symmetry": "Bu (⊥ b)", "relative_intensity": 9, "raman_active": false, "kinetic_energy": "O 83%", "motion": "turns BO₃ groups"}, {"frequency_cm-1": 250, "symmetry": "Ag", "relative_intensity": null, "raman_active": true, "kinetic_energy": "O 92%", "motion": "turns BO₃ groups"}, {"frequency_cm-1": 251, "symmetry": "Bg", "relative_intensity": null, "raman_active": true, "kinetic_energy": "O 79%", "motion": "shifts BO₃ groups"}, {"frequency_cm-1": 258, "symmetry": "Au (∥ b)", "relative_intensity": 0, "raman_active": false, "kinetic_energy": "O 78%", "motion": "shifts BO₃ groups"}, {"frequency_cm-1": 264, "symmetry": "Bu (⊥ b)", "relative_intensity": 1, "raman_active": false, "kinetic_energy": "O 79%", "motion": "shifts BO₃ groups"}, {"frequency_cm-1": 270, "symmetry": "Bg", "relative_intensity": null, "raman_active": true, "kinetic_energy": "O 82%", "motion": "shifts BO₃ groups"}, {"frequency_cm-1": 273, "symmetry": "Ag", "relative_intensity": null, "raman_active": true, "kinetic_energy": "O 85%"}, {"frequency_cm-1": 296, "symmetry": "Au (∥ b)", "relative_intensity": 2, "raman_active": false, "kinetic_energy": "O 83%", "motion": "turns BO₃ groups"}, {"frequency_cm-1": 303, "symmetry": "Bg", "relative_intensity": null, "raman_active": true, "kinetic_energy": "O 80%"}, {"frequency_cm-1": 305, "symmetry": "Ag", "relative_intensity": null, "raman_active": true, "kinetic_energy": "O 76%"}, {"frequency_cm-1": 307, "symmetry": "Bu (⊥ b)", "relative_intensity": 3, "raman_active": false, "kinetic_energy": "O 81%", "motion": "turns BO₃ groups"}, {"frequency_cm-1": 332, "symmetry": "Au (∥ b)", "relative_intensity": 2, "raman_active": false, "kinetic_energy": "Li 83%"}, {"frequency_cm-1": 348, "symmetry": "Bu (⊥ b)", "relative_intensity": 10, "raman_active": false, "kinetic_energy": "Li 77%, O 19%"}, {"frequency_cm-1": 349, "symmetry": "Ag", "relative_intensity": null, "raman_active": true, "kinetic_energy": "Li 78%, O 18%"}, {"frequency_cm-1": 363, "symmetry": "Bg", "relative_intensity": null, "raman_active": true, "kinetic_energy": "Li 91%"}, {"frequency_cm-1": 451, "symmetry": "Ag", "relative_intensity": null, "raman_active": true, "kinetic_energy": "Li 92%"}, {"frequency_cm-1": 453, "symmetry": "Bg", "relative_intensity": null, "raman_active": true, "kinetic_energy": "Li 90%"}, {"frequency_cm-1": 455, "symmetry": "Bu (⊥ b)", "relative_intensity": 6, "raman_active": false, "kinetic_energy": "Li 87%"}, {"frequency_cm-1": 461, "symmetry": "Au (∥ b)", "relative_intensity": 21, "raman_active": false, "kinetic_energy": "Li 85%"}, {"frequency_cm-1": 470, "symmetry": "Ag", "relative_intensity": null, "raman_active": true, "kinetic_energy": "Li 86%"}, {"frequency_cm-1": 483, "symmetry": "Bg", "relative_intensity": null, "raman_active": true, "kinetic_energy": "Li 92%"}, {"frequency_cm-1": 485, "symmetry": "Bu (⊥ b)", "relative_intensity": 17, "raman_active": false, "kinetic_energy": "Li 91%"}, {"frequency_cm-1": 488, "symmetry": "Au (∥ b)", "relative_intensity": 0, "raman_active": false, "kinetic_energy": "Li 83%, O 16%"}, {"frequency_cm-1": 594, "symmetry": "Ag", "relative_intensity": null, "raman_active": true, "kinetic_energy": "O 87%", "motion": "bends BO₃ groups"}, {"frequency_cm-1": 596, "symmetry": "Au (∥ b)", "relative_intensity": 0, "raman_active": false, "kinetic_energy": "O 89%", "motion": "bends BO₃ groups"}, {"frequency_cm-1": 601, "symmetry": "Bu (⊥ b)", "relative_intensity": 0, "raman_active": false, "kinetic_energy": "O 88%", "motion": "bends BO₃ groups"}, {"frequency_cm-1": 606, "symmetry": "Au (∥ b)", "relative_intensity": 0, "raman_active": false, "kinetic_energy": "O 93%", "motion": "bends BO₃ groups"}, {"frequency_cm-1": 606, "symmetry": "Ag", "relative_intensity": null, "raman_active": true, "kinetic_energy": "O 91%", "motion": "bends BO₃ groups"}, {"frequency_cm-1": 614, "symmetry": "Bg", "relative_intensity": null, "raman_active": true, "kinetic_energy": "O 92%", "motion": "bends BO₃ groups"}, {"frequency_cm-1": 616, "symmetry": "Bu (⊥ b)", "relative_intensity": 0, "raman_active": false, "kinetic_energy": "O 93%", "motion": "bends BO₃ groups"}, {"frequency_cm-1": 621, "symmetry": "Bg", "relative_intensity": null, "raman_active": true, "kinetic_energy": "O 86%", "motion": "bends BO₃ groups"}, {"frequency_cm-1": 757, "symmetry": "Au (∥ b)", "relative_intensity": 3, "raman_active": false, "kinetic_energy": "B 79%, O 20%", "motion": "bends BO₃ groups"}, {"frequency_cm-1": 757, "symmetry": "Bu (⊥ b)", "relative_intensity": 8, "raman_active": false, "kinetic_energy": "B 79%, O 19%", "motion": "bends BO₃ groups"}, {"frequency_cm-1": 766, "symmetry": "Ag", "relative_intensity": null, "raman_active": true, "kinetic_energy": "B 78%, O 21%", "motion": "bends BO₃ groups"}, {"frequency_cm-1": 773, "symmetry": "Bg", "relative_intensity": null, "raman_active": true, "kinetic_energy": "B 77%, O 22%", "motion": "bends BO₃ groups"}, {"frequency_cm-1": 923, "symmetry": "Bu (⊥ b)", "relative_intensity": 1, "raman_active": false, "kinetic_energy": "O 99%", "motion": "stretches B–O symmetrically"}, {"frequency_cm-1": 924, "symmetry": "Au (∥ b)", "relative_intensity": 0, "raman_active": false, "kinetic_energy": "O 99%", "motion": "stretches B–O symmetrically"}, {"frequency_cm-1": 927, "symmetry": "Bg", "relative_intensity": null, "raman_active": true, "kinetic_energy": "O 99%", "motion": "stretches B–O symmetrically"}, {"frequency_cm-1": 927, "symmetry": "Ag", "relative_intensity": null, "raman_active": true, "kinetic_energy": "O 100%", "motion": "stretches B–O symmetrically"}, {"frequency_cm-1": 1228, "symmetry": "Bu (⊥ b)", "relative_intensity": 100, "raman_active": false, "kinetic_energy": "B 74%, O 25%", "motion": "stretches B–O antisymmetrically"}, {"frequency_cm-1": 1231, "symmetry": "Ag", "relative_intensity": null, "raman_active": true, "kinetic_energy": "B 74%, O 25%", "motion": "stretches B–O antisymmetrically"}, {"frequency_cm-1": 1242, "symmetry": "Au (∥ b)", "relative_intensity": 0, "raman_active": false, "kinetic_energy": "B 75%, O 25%", "motion": "stretches B–O antisymmetrically"}, {"frequency_cm-1": 1261, "symmetry": "Bg", "relative_intensity": null, "raman_active": true, "kinetic_energy": "B 74%, O 26%", "motion": "stretches B–O antisymmetrically"}, {"frequency_cm-1": 1274, "symmetry": "Ag", "relative_intensity": null, "raman_active": true, "kinetic_energy": "B 74%, O 25%", "motion": "stretches B–O antisymmetrically"}, {"frequency_cm-1": 1276, "symmetry": "Au (∥ b)", "relative_intensity": 72, "raman_active": false, "kinetic_energy": "B 75%, O 24%", "motion": "stretches B–O antisymmetrically"}, {"frequency_cm-1": 1280, "symmetry": "Bu (⊥ b)", "relative_intensity": 20, "raman_active": false, "kinetic_energy": "B 75%, O 25%", "motion": "stretches B–O antisymmetrically"}, {"frequency_cm-1": 1311, "symmetry": "Bg", "relative_intensity": null, "raman_active": true, "kinetic_energy": "B 73%, O 27%", "motion": "stretches B–O antisymmetrically"}]}, "ground_state": {"method": "r²SCAN", "program": "dft", "energy_above_hull_meV_per_atom": 0, "magnetic_order": "none"}, "notes_on_the_results": {"notes": ["The Born charges, as means over directions and each element's atoms, are 0.98 for Li, 2.49 for Sr, 1.90 for B and −1.79 for O. A line's dipole needn't follow from the mean Born charges, since their principal values run from 0.44 to 2.66 for B and from −2.64 to −1.23 for O."]}, "run_times": {"this_property": ["r²SCAN DFPT Γ-point phonons, permittivity and Born charges with their ground state (24 atoms, 36 k-points, further k-points of its own for the field's response): 41 s on 16 vCPUs (AMD EPYC)."]}}